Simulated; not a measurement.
{"formula": "CuBeGaSe3", "space_group": "Cm", "property": "surface energy and band edges", "of": {"face": "(5 1 -2)", "terminations": ["Se, with CuBeGaSe2 at 0.13 Å beneath it as cut", "CuBeGaSe2, with Se at 0.13 Å beneath it as cut"]}, "method": {"name": "r²SCAN on a slab, with HSE06 for the band edges that are marked so", "program": "dft", "known_error": "We haven't tested such a face's values against measurement."}, "notes": ["The slab's two sides differ, so its energy and stress are their means, and any pair of numbers is in the order of the terminations.", "The slab is bare and stoichiometric. A learned potential (PET-OMat) chose its cut and starting positions, from which r²SCAN relaxed it, with its middle held. A reconstruction may have been missed.", "The remaining notes are on the crystal's structure and ground state.", "r²SCAN puts Cu's and Ag's filled d levels too high, so such a compound's gap is typically 0.6 to 1.1 eV too narrow, and can close."], "values": {"mean_surface_energy_J_per_m2": 0.46, "ionisation_energy_eV": null, "electron_affinity_eV": null, "mean_tensile_surface_stress_averaged_over_directions_N_per_m": 0.5, "outer_atoms_move_out_from_slab_middle_A": [{"Se": 0.03}, {"Be": -0.52, "Cu": -0.48, "Se": {"least": 0.1, "greatest": 0.23}, "Ga": -0.62}]}, "structure": {"cell": {"a": 12.736, "b": 3.841, "c": 5.482, "beta": 115.42}, "sites": [["Cu", "2a", 0, 0, 0], ["Be", "2a", 0.3395, 0, 0.3417], ["Ga", "2a", 0.6694, 0, 0.6829], ["Se", "2a", 0.1771, 0, 0.4139], ["Se", "2a", 0.4933, 0, 0.7338], ["Se", "2a", 0.8373, 0, 0.1153]], "relaxed_in": "r²SCAN", "starting_structure": "a calculated one, made by putting other elements into a structure from the Materials Project or the Crystallography Open Database and relaxing it with the learned potential PET-OMat", "slab": {"atoms": 54, "thickness_A": 17.3, "surface_cell": {"a": 6.66, "b": 9.44, "gamma": 90.3}}}, "ground_state": {"method": "r²SCAN", "program": "dft", "energy_above_hull_meV_per_atom": 27, "magnetic_order": "none"}, "notes_on_the_results": {"notes": ["Once relaxed, the slab seems to have an electric field inside, which tilts its levels from one face to the other. So its levels are unreliable, and aren't given as values.", "The cut breaks 3.2 Be–Se (2.27 to 2.28 Å), 3.2 Cu–Se (2.39 to 2.41 Å) and 3.2 Ga–Se (2.38 to 2.45 Å) bonds per nm², for the two new faces together."]}, "run_times": {"this_property": ["The learned potential PET-OMat, first guess at the structure, which DFT may not use (6 atoms): 12 s on 4 vCPUs (AMD EPYC).", "The learned potential PET-OMat, screening and relaxations of candidate slabs, 5 runs (at most 128 atoms): from 26 s (1 face) to 3.9 min (15 faces) on 16 vCPUs, summing to 6.4 min.", "r²SCAN relaxation in a fixed cell, 4 runs (6 k-points, cell with vacuum): from 27 s (36 atoms, 5 steps) to 69 s (54 atoms, 6 steps) on 16 vCPUs (AMD EPYC), summing to 3.1 min.", "r²SCAN single point, 11 runs: from 11 s (6 atoms, 104 k-points) to 65 s (36 atoms, 8 k-points, cell with vacuum) on 4 vCPUs (AMD EPYC), summing to 5.5 min.", "r²SCAN single point, 18 runs: from 29 s (30 atoms, 36 k-points, cell with vacuum) to 5.1 min (60 atoms, 72 k-points, cell with vacuum) on 16 vCPUs (AMD EPYC), summing to 29 min.", "r²SCAN single point with band energies, 2 runs (54 atoms, cell with vacuum): 97 s (12 k-points, bands at 17 k-points) and 2.8 min (8 k-points, bands at 22 k-points) on 16 vCPUs (AMD EPYC).", "r²SCAN single point with band energies, 2 runs (6 atoms, bands at 1 k-point): 12 s (72 k-points) and 13 s (135 k-points) on 4 vCPUs (AMD EPYC).", "HSE06 single point with band energies (6 atoms, 135 k-points, bands at 4 k-points): 23 s on 16 vCPUs (AMD EPYC).", "HSE06 single point, 2 runs (36 atoms, cell with vacuum): 14 min (6 k-points) and 26 min (4 k-points) on 16 vCPUs (AMD EPYC).", "Together these used 23 vCPU-hours.", "These runs were for 7 cuts of its faces together."]}}